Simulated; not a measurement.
{"formula": "C15H16N2O5S", "space_group": "P-1", "property": "spin–orbit splittings at the band edges", "method": {"name": "r²SCAN with spin–orbit coupling", "program": "dft", "known_error": "In our tests on 11 semiconductors with no atom heavier than tellurium, r²SCAN's split-off energies were typically 5% under the measured ones (in Carrier and Wei, arXiv:cond-mat/0403409), while its gaps are usually too narrow, and its spin splittings have had only one test against measurement (Sakano et al., arXiv:1205.3005)."}, "notes": ["The bands, and so the gap, were made self-consistent with spin–orbit coupling, with no atom moved.", "The crystal has an inversion, which with time reversal keeps every level twofold, so no band's spins are split.", "Coordinates of k are in the reciprocal axes of the conventional cell.", "The remaining notes are on the crystal's structure and ground state.", "In a crystal of molecules, the gap in r²SCAN+rVV10 was typically 35 to 45% narrower than by G₀W₀ in our tests."], "values": {"r²SCAN_gap_without_the_coupling_eV": 3.47, "r²SCAN_gap_with_the_coupling_eV": 3.47, "valence_top_at": "Γ", "conduction_bottom_at": "near k = (0.21, 0.29, 0.25)", "valence_spin_splitting_meV": 0, "valence_spin_splitting_coefficient_α_eV_Å": 0, "conduction_spin_splitting_meV": 0, "conduction_spin_splitting_coefficient_α_eV_Å": 0}, "structure": {"cell": {"a": 8.804, "b": 9.389, "c": 9.921, "alpha": 71.24, "beta": 80.05, "gamma": 76.51}, "sites": [["C", "2i", 0.0727, 0.3648, 0.1918], ["C", "2i", 0.1109, 0.0493, 0.316], ["C", "2i", 0.1259, 0.118, 0.6414], ["C", "2i", 0.1319, 0.8932, 0.3897], ["C", "2i", 0.2375, 0.1242, 0.2867], ["C", "2i", 0.2354, 0.8439, 0.9685], ["C", "2i", 0.2813, 0.9712, 0.0013], ["C", "2i", 0.2798, 0.8137, 0.4318], ["C", "2i", 0.2711, 0.5886, 0.297], ["C", "2i", 0.2927, 0.542, 0.4523], ["C", "2i", 0.3161, 0.6159, 0.6567], ["C", "2i", 0.3425, 0.6526, 0.8567], ["C", "2i", 0.3459, 0.4999, 0.9101], ["C", "2i", 0.3851, 0.0451, 0.329], ["C", "2i", 0.4047, 0.8902, 0.4014], ["H", "2i", 0.0022, 0.3608, 0.2946], ["H", "2i", -0.0028, 0.1106, 0.2827], ["H", "2i", 0.0148, 0.3248, 0.1257], ["H", "2i", 0.0889, 0.4816, 0.1358], ["H", "2i", 0.0997, 0.0865, 0.7579], ["H", "2i", 0.1843, 0.0165, 0.6085], ["H", "2i", 0.1765, 0.0498, 0.0264], ["H", "2i", 0.1457, 0.6265, 0.285], ["H", "2i", 0.199, 0.2044, 0.6046], ["H", "2i", 0.3156, 0.4886, 0.2589], ["H", "2i", 0.3545, 0.0296, 0.9088], ["H", "2i", 0.3524, 0.9262, 0.0913], ["H", "2i", 0.3306, 0.6822, 0.2351], ["H", "2i", 0.36, 0.4249, 0.0171], ["H", "2i", 0.4807, 0.1067, 0.3077], ["H", "2i", 0.5169, 0.8263, 0.4377], ["O", "2i", 0.0168, 0.8108, 0.4235], ["O", "2i", 0.1042, 0.8243, 0.972], ["O", "2i", 0.2265, 0.2755, 0.2154], ["O", "2i", 0.3042, 0.4086, 0.5278], ["O", "2i", 0.366, 0.7465, 0.9303], ["N", "2i", 0.2985, 0.6546, 0.512], ["N", "2i", 0.3247, 0.7194, 0.7157], ["S", "2i", 0.3264, 0.431, 0.7735]], "relaxed_in": "r²SCAN+rVV10", "starting_structure": "a measured one from the Crystallography Open Database"}, "ground_state": {"method": "r²SCAN+rVV10", "program": "dft", "energy_above_hull_meV_per_atom": 245, "magnetic_order": "none"}, "notes_on_the_results": {"notes": ["Without the coupling, neither edge is a threefold level that lies clear of the other bands, so no split-off energy is given.", "The remaining notes are on the crystal's structure and ground state.", "Its volume ends 6% smaller than in the measured structure from which it began. The calculation leaves out thermal and zero-point expansion."]}, "run_times": {"this_property": ["r²SCAN single point, 2 runs (78 atoms): 19 s (12 k-points) and 29 s (60 k-points) on 16 vCPUs (Intel Xeon).", "r²SCAN single point with band energies, 2 runs (78 atoms, 12 k-points): 30 s (bands at 45 k-points) and 56 s (bands at 69 k-points) on 16 vCPUs (Intel Xeon).", "r²SCAN+SOC single point with band energies (78 atoms, 12 k-points, with a search for the band edges over many further k-points): 57 s on 16 vCPUs (Intel Xeon).", "Together these used 51 vCPU-minutes."]}}